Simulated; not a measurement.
{"molecule": "Si(SiH3)Cl", "what": "The cross section and rate for the ionisation of chloro(silyl)silicon by electrons, with its polarisability, in the gas", "formula": "H3ClSi2", "ligands": {"SiH3": "silyl"}, "about": "Each species is calculated as one molecule in vacuum, in its lowest form found. Molecules are chosen to fill series, and some have never been made.", "series": ["The ions of M(SiH3)Cl, in the gas", "The ions of SiClX, in the gas", "The ions of Si(SiH3)X, in the gas", "The ions of Si(SiH3)₂₋ₙClₙ, in the gas", "The ions of Si(SiH3)Clₙ, in the gas"], "method": {"structure": "The lowest form found of the neutral, a singlet, from starts that the learned potential OrbMol-v2 proposed. It was relaxed in ωB97X-D3(BJ), in PySCF.", "cross_section": "The binary-encounter-Bethe (BEB) model of Kim and Rudd (Phys. Rev. A 50, 3954), a formula with no fitted constant, on the binding and kinetic energies of Hartree–Fock orbitals from PySCF 2.15.1. Those are in def2-TZVP. The level with the largest share (95%) of the orbital that ωB97X-D3(BJ)'s ion lacks is moved to ωB97M-V's vertical ionisation energy, as is any that lies above that, and the others keep Hartree–Fock's energies, which are often too deep. The rates depend strongly on those levels, so they're rougher than the peak. It's the total over all the ions that a collision gives, but leaves out excitation followed by autoionisation. Orbitals of like energies are listed together. Atoms beyond Ne have that basis uncontracted, and SBKJC core potentials, after Huo and Kim (Chem. Phys. Lett. 319, 576). Ionisation from those cores is left out.", "on_G₀W₀'s_levels": "The same sum, on ωB97X-D3(BJ)'s orbitals in that basis, with their binding energies from PySCF's G₀W₀ (density-fitted, by analytic continuation), and with no level moved. Each estimates a band of the photoelectron spectrum, without spin–orbit coupling, though beyond about 20 eV a real band often breaks up into satellites. Levels that DFT puts deeper than 40 eV only keep DFT's energies, and are marked so. A level's make-up is Löwdin's, in the free atoms' orbitals.", "dipole_and_polarisability": "ωB97M-V without its VV10 term, in PySCF, with all electrons in x2c-TZVPPall and diffuse functions. The polarisability is the electronic part alone, from the dipole in small static fields."}, "checks_against_measurements": ["On 13 measured peak cross sections of main-group molecules (etchants, CO2 and halides of Si, Ga, Ge and Sn), BEB on Hartree–Fock's levels is off by a mean of 1.54 Å² (20.6%), and it misses the limits that were set beforehand (20% in values, 50% in their differences, and 85% of those with the right sign). Its mean signed error is -9.8%, and its largest is 3.71 Å². Its differences between related molecules are 38% off, and 10 of the 11 that are clearly not zero have the right sign. On those 13, BEB on G₀W₀'s levels is off by 22.7%, and misses the limits too. On 7 more (alcohols, oxides of nitrogen and C2H2), which are too few to judge, the two are off by 12.5% and 20.6%, or 16.1% and 19.5% with a rough value for SiMe4.", "The rates, and the cross sections away from the peak, aren't checked.", "On 240 measured photoelectron bands up to 20 eV, of 50 small closed-shell molecules with no metal (matched in order), G₀W₀ is off by a mean of 0.24 eV (1.6%) and at most 1.0 eV, which passes the limit of 3% that was set beforehand. On 58 measured first bands of closed shells, many with heavy atoms, G₀W₀ is off by a mean of 0.15 eV (1.3%) and at most 0.5 eV, which passes the limit of 3% that was set beforehand. Radicals' aren't checked.", "On 16 measured polarisabilities (of hydrides, halides, three metallocenes and OsO4), ωB97M-V is off by a mean of 0.31 Å³ (3.6%), which passes the limit of 6% that was set beforehand, as do its trends. It had no case like this one, so this counts as unchecked."], "vertical_ionisation_energy_eV": {"ωB97M-V": 8.54, "PBE0-D3(BJ)": 8.45, "r²SCAN-D4": 8.36, "B2GP-PLYP-D3(BJ)": 8.47, "CCSD(T)": 8.64}, "Hartree–Fock_orbitals_[binding_eV,kinetic_eV,electrons]": [[8.7, 14.4, 2, "moved to the ionisation energy"], [12.4, 18.6, 2], [12.9, 19.9, 2], [13.1, 17.0, 2], [13.7, 16.8, 4], [17.2, 14.8, 2], [20.1, 8.4, 2], [30.0, 13.9, 2]], "BEB_cross_section_Å²": {"10 eV": 0.439, "12 eV": 1.01, "15 eV": 2.53, "20 eV": 5.39, "30 eV": 8.98, "50 eV": 11.2, "70 eV": 11.2, "100 eV": 10.4, "200 eV": 7.62, "500 eV": 4.22, "1000 eV": 2.49}, "its_peak": {"eV": 59, "Å²": 11.3}, "BEB_rate_coefficient_for_Maxwellian_electrons_m³_per_s": {"kT = 2 eV": {"value": 5.6e-16, "with_the_methods'_highest_and_lowest_ionisation_energies": [5.3e-16, 6.2e-16]}, "kT = 3 eV": {"value": 3.7e-15, "with_the_methods'_highest_and_lowest_ionisation_energies": [3.6e-15, 3.9e-15]}, "kT = 5 eV": {"value": 2e-14, "with_the_methods'_highest_and_lowest_ionisation_energies": [2e-14, 2.1e-14]}, "kT = 10 eV": {"value": 9.3e-14, "with_the_methods'_highest_and_lowest_ionisation_energies": [9.2e-14, 9.5e-14]}}, "on_G₀W₀'s_levels": {"G₀W₀_levels_[binding_eV,kinetic_eV,electrons,make-up]": [[8.7, 15.0, 2, "61% Si 3p"], [11.9, 19.1, 2, "44% Cl 3p, 22% H 1s"], [12.3, 19.3, 2, "52% Cl 3p, 27% H 1s"], [12.5, 17.2, 2, "36% Cl 3p, 34% Si 3p"], [12.9, 16.8, 4, "43% Cl 3p, 29% Si 3p"], [16.1, 14.3, 2, "37% Si 3s, 35% Cl 3p"], [18.3, 8.4, 2, "57% Si 3s, 28% H 1s"], [25.4, 13.9, 2, "83% Cl 3s"]], "BEB_cross_section_Å²": {"10 eV": 0.359, "12 eV": 0.908, "15 eV": 2.81, "20 eV": 5.99, "30 eV": 9.84, "50 eV": 12.1, "70 eV": 12.0, "100 eV": 11.1, "200 eV": 8.11, "500 eV": 4.46, "1000 eV": 2.63}, "its_peak": {"eV": 58, "Å²": 12.2}, "BEB_rate_coefficient_for_Maxwellian_electrons_m³_per_s": {"kT = 2 eV": 5.5e-16, "kT = 3 eV": 3.8e-15, "kT = 5 eV": 2.2e-14, "kT = 10 eV": 1e-13}, "agreement": "Its first level, at 8.71 eV, is 2% above ωB97M-V's vertical ionisation energy. Its peak is 8% above that on Hartree–Fock's levels, and its rate at kT = 3 eV is 4% above theirs."}, "in_ωB97M-V": {"dipole_moment_D": 1.0, "mean_polarisability_Å³": 11.7}, "atoms_in_ωB97X-D3(BJ)_Å": "Si 0.000 0.000 0.000; Si 0.795 1.156 1.933; H 2.055 1.862 1.579; H 1.060 0.263 3.093; H -0.226 2.161 2.331; Cl -0.120 1.756 -1.117", "run_times": ["ωB97X-D3(BJ) relaxations of a neutral species, with its vibrations, and its single points in four functionals and with spin–orbit coupling, and its ions at that structure, its Hartree–Fock orbitals and its dipole in small fields, in PySCF (6 atoms): 269 s on 4 vCPUs (AMD EPYC).", "ωB97X-D3(BJ) single points of a neutral and its cation, with the neutral's Hartree–Fock orbitals and G0W0 levels, in PySCF (6 atoms): 32 s on 4 vCPUs (AMD EPYC)."]}